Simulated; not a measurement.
{"formula": "CaAgScSe3", "space_group": "P2_1/m", "property": "spin–orbit splittings at the band edges", "method": {"name": "r²SCAN with spin–orbit coupling", "program": "dft", "known_error": "In our tests on 11 semiconductors with no atom heavier than tellurium, r²SCAN's split-off energies were typically 5% under the measured ones (in Carrier and Wei, arXiv:cond-mat/0403409), while its gaps are usually too narrow, and its spin splittings have had only one test against measurement (Sakano et al., arXiv:1205.3005)."}, "notes": ["The bands, and so the gap, were made self-consistent with spin–orbit coupling, with no atom moved.", "The crystal has an inversion, which with time reversal keeps every level twofold, so no band's spins are split.", "Coordinates of k are in the reciprocal axes of the conventional cell.", "The remaining notes are on the crystal's structure and ground state.", "r²SCAN puts Cu's and Ag's filled d levels too high, so such a compound's gap is typically 0.6 to 1.1 eV too narrow, and can close."], "structure": {"cell": {"a": 7.721, "b": 3.967, "c": 9.338, "beta": 105.1}, "sites": [["Ag", "2e", 0.0975, 0.25, 0.0887], ["Ca", "2e", 0.2277, 0.25, 0.7718], ["Sc", "2e", 0.6819, 0.25, 0.6636], ["Se", "2e", 0.0803, 0.25, 0.3604], ["Se", "2e", 0.5696, 0.25, 0.3603], ["Se", "2e", 0.7033, 0.25, 0.9683]], "relaxed_in": "r²SCAN", "starting_structure": "a calculated one from the Open Quantum Materials Database"}, "values": {"r²SCAN_gap_without_the_coupling_eV": 0.8, "r²SCAN_gap_with_the_coupling_eV": 0.77, "valence_top_at": "Γ", "conduction_bottom_at": "zone-boundary point k = (0, 0, 0.5)", "valence_spin_splitting_meV": 0, "valence_spin_splitting_coefficient_α_eV_Å": 0, "conduction_spin_splitting_meV": 0, "conduction_spin_splitting_coefficient_α_eV_Å": 0}, "ground_state": {"method": "r²SCAN", "program": "dft", "energy_above_hull_meV_per_atom": 50, "magnetic_order": "none"}, "notes_on_the_results": {"notes": ["Without the coupling, neither edge is a threefold level that lies clear of the other bands, so no split-off energy is given."]}, "run_times": {"this_property": ["r²SCAN+SOC single point with band energies (12 atoms, 60 k-points, with a search for the band edges over many further k-points): 22 s on 16 vCPUs (AMD EPYC)."]}}